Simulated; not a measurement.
{"formula": "Cu3Cr4O12", "space_group": "Im-3", "property": "Bader charges", "method": {"name": "r²SCAN+U (U = 3 eV on Cu and 1 eV on Cr), with Bader's analysis of the density", "program": "our DFT code", "known_error": "In our tests on over 100 crystals, our DFT code's and VASP's mean charges of an element differed by 0.01 e in the median, and by about 0.3 e at most, in perchlorates, where our DFT code's match a calculation with all the electrons."}, "notes": ["A Bader charge is not an oxidation state: in a salt it's usually smaller, and in an alloy it also counts how the atoms share the space.", "Our own script averages the atoms' charges, and gives any maximum of the density on a bond between two like atoms of a non-metal or metalloid to those atoms.", "Electrons between the atoms, as in an electride, count as an atom's unless the density has a maximum there.", "The remaining notes are on the crystal's structure and ground state.", "r²SCAN+U can choose the wrong magnetic order, or give one to a crystal that really has none."], "caution": "The crystal's structure or ground state is in some doubt; see the notes after the results.", "values": {"mean_charges_e": {"Cu": 1.29, "Cr": 2.08, "O": -1.02}, "mean_basin_volumes_Å3": {"Cu": 8.3, "Cr": 6.8, "O": 10.8}}, "structure": {"cell": {"a": 7.149}, "sites": [["Cu", "6b", 0, 0.5, 0.5], ["Cr", "8c", 0.25, 0.25, 0.25], ["O", "24g", 0, 0.1793, 0.3135]], "relaxed_in": "r²SCAN+U (U = 3 eV on Cu and 1 eV on Cr)", "starting_structure": "a calculated one from the Alexandria database"}, "ground_state": {"method": "r²SCAN+U", "program": "our DFT code", "energy_above_hull_meV_per_atom": 94, "magnetic_order": "antiferromagnetic"}, "notes_on_the_results": {"notes": ["The remaining notes are on the crystal's structure and ground state.", "In its magnetic order, a distortion strains the crystal by up to 0.9% and shifts atoms by up to 0.02 Å, which is averaged out in the structure that is given.", "The crystal comes out as a metal with its U, which suits insulators: a U favours moments, and an order of charges or orbitals that would open a gap can be missed."]}, "run_times": {"this_property": ["Our DFT code, r²SCAN+U single point with Bader charges (38 atoms, 256 k-points, spin-polarised): 2.5 min on 16 vCPUs (AMD EPYC)."]}}